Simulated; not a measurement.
{"formula": "Hg3MoSe2F6", "space_group": "P-1", "property": "orbital make-up of the electronic states", "method": {"name": "r²SCAN+U (U = 2.7 eV on Mo), with Löwdin's projections of the states", "program": "our DFT code", "known_error": "In our tests on eleven compounds of Cr to Ni, VASP's U, which acts on other orbitals than our DFT code's, gave the d states 1 to 9 points more of the valence edge, in one made the lowest empty state another band's, and moved the d states' centre up by up to 0.4 eV and the anion's p down by up to 0.6 in the five where those were compared, while another choice of orbitals often changes a share by 10 to 60% of itself."}, "notes": ["Our DFT code projects the states on free atoms' orbitals, made orthogonal by Löwdin's method, and our own script averages over energy, so counts and shares are approximate.", "A shell's centre is the mean energy of the middle 80% of its filled states, over all its element's atoms, and its marks are the means around their 10% and 90% points. Its count includes its share of the bonds, so a formally empty shell has one too.", "What a shell has below the lowest energy that is counted, as in the 2s bands of N, O and F, is left out, so its count can be short.", "Energies are from the valence-band top, and states are counted down to −12 eV, or −17 for Hg 5d. A shell may have gaps between its marks, so its centre is a mean and needn't be a level. Weight in a distant band can pull a mark far out, and the centre too.", "The U lowers the filled states of the shell that it acts on and raises the empty ones, so these figures depend on its size.", "The shares of the highest filled and the lowest empty state are means over any states that are degenerate with them. Those within 0.3 eV can differ, since a flatter band nearby can outweigh that state.", "These states are calculated without spin–orbit coupling, which would split Hg 5d and Se 4p.", "The remaining notes are on the crystal's structure and ground state.", "The gap in r²SCAN+U may be too narrow, but a U on Mo or W can also open a gap in a crystal that is really a metal.", "r²SCAN+U can choose the wrong magnetic order, or give one to a crystal that really has none.", "With a U, an order of the d orbitals can distort a crystal far more than it really does."], "caution": "Some of these results are doubtful; see the notes after them.", "structure": {"cell": {"a": 4.856, "b": 7.139, "c": 7.594, "alpha": 117.8, "beta": 101.74, "gamma": 90.01}, "sites": [["Hg", "1a", 0, 0, 0], ["Hg", "1c", 0, 0.5, 0], ["Hg", "1f", 0.5, 0, 0.5], ["Mo", "1g", 0, 0.5, 0.5], ["Se", "2i", 0.3639, 0.8084, 0.1159], ["F", "2i", 0.2112, 0.3621, 0.6581], ["F", "2i", 0.2255, 0.777, 0.6578], ["F", "2i", 0.2341, 0.3994, 0.3008]], "relaxed_in": "r²SCAN+U (U = 2.7 eV on Mo)", "starting_structure": "a calculated one from the Alexandria database"}, "values": {"filled_shells": {"Hg 5d": {"electrons_per_atom": 9.9, "centre_eV": -6.48, "lower_mark_eV": -7.3, "upper_mark_eV": -5.3}, "Mo 4d": {"electrons_per_atom": 3.4, "centre_eV": -3.84, "lower_mark_eV": -6.5, "upper_mark_eV": -0.1}, "Se 4p": {"electrons_per_atom": 4.6, "centre_eV": -2.89, "lower_mark_eV": -6.9, "upper_mark_eV": -1.8}, "F 2p": {"electrons_per_atom": 5.6, "centre_eV": -4.22, "lower_mark_eV": -6.0, "upper_mark_eV": -2.7}}, "shares_within_0.3_eV_of_the_valence_band_top_percent": {"Mo 4d": 56, "F 2p": 38, "Se 4p": 2, "Hg 5d": 1, "the rest": 4}, "shares_within_0.3_eV_of_the_conduction_band_bottom_percent": {"Se 4p": 36, "Hg 5d": 6, "Mo 4d": 3, "F 2p": 2, "the rest": 52}, "shares_of_the_highest_filled_state_percent": {"Mo 4d": 51, "F 2p": 40, "Se 4p": 4, "Hg 5d": 2, "the rest": 3}, "shares_of_the_lowest_empty_state_percent": {"Se 4p": 39, "Hg 5d": 7, "F 2p": 1, "Mo 4d": 1, "the rest": 52}, "other_spins_edge_below_the_valence_band_top_eV": 1.58, "other_spins_edge_above_the_conduction_band_bottom_eV": 0.02, "top_and_bottom_have_opposite_spins": false}, "ground_state": {"method": "r²SCAN+U", "program": "our DFT code", "energy_above_hull_meV_per_atom": 0, "magnetic_order": "ferromagnetic", "kind_of_order_is_decided_in_this_method": false}, "notes_on_the_results": {"notes": ["The rest of the states lies in shells that aren't named, such as most elements' outer s, or in no orbital, as between the atoms. At the conduction-band bottom it is so large that the named shells are a poor description. Most metals' empty p shells aren't projected on, so their neighbours' counts and shares take in part of that weight.", "The remaining notes are on the crystal's structure and ground state.", "The crystal's relaxation began in space group C2/m with 12 atoms in the primitive cell, and didn't keep that symmetry.", "The magnetic order is undecided, since the lowest states are too close to rank with confidence.", "The gap depends on the order: in r²SCAN+U and on the same k-points, another state, with opposed spins and no net moment, has a gap that is 0.09 eV wider.", "The electrons with a U may settle in several states, and this is the lowest that a search found in this cell."]}, "run_times": {"this_property": ["Our DFT code, r²SCAN+U single point with density of states (12 atoms, 96 k-points, 972-point k-mesh for the density of states, spin-polarised): 2.6 min on 16 vCPUs (Intel Xeon)."]}}